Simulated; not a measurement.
{"material": "amorphous SiO₂/largely crystalline HfO₂ with an oxide layer of 75% Na and 25% Dy", "family": "dipole layers between amorphous silica and largely crystalline hafnia", "design": {"dopant": "Na", "codopant": "Dy", "share": 25}, "added_cations_1e14_per_cm2": {"Dy": 1.81, "Na": 5.44}, "method": "Learned potentials made this structure. NEP89 quenched the two films, and PET-MAD relaxed them, and then, with every mass set to 25 u, melted the middle of the stack at 5000 K, held it at 3200 K for 4.5 ps, cooled it to 1400 K in 9 ps and then to 100 K, and relaxed it. r²SCAN in our DFT code at 500 eV (PAW, Γ point, dipole correction) then relaxed it for up to 12 steps, towards 0.12 eV/Å. Atoms tagged 0 stayed where the potentials put them, and those tagged 2 moved as one body. The undoped stacks' and crystalline oxides' values were calculated beforehand in our DFT code, with the same PAW files. A threshold shift is the vacuum step of a blank, which is the same stack with a layer of HfO₂, less this stack's. The learned potential is poor for open 4f shells, so it melted Y in place of Dy, and only the DFT relaxation tells the two apart. There Dy is trivalent, with its 4f electrons held in the core, so their levels are left out of the gap.", "check_against_measurements": "This method missed its check: for six elements, differences between mean shifts were 0.32 V off, where 0.25 was allowed and predicting no change gives 0.44. That supports a large change's direction, and not its size. The other quantities are unchecked. Measured with Dy alone, in other stacks: about −0.25 V from a 1 nm cap, of which an unknown share reached the interface (Van Elshocht et al., Journal of Vacuum Science and Technology B 27, 209, 2009). No measured shift was compared for Na.", "limits": "There is no silicon channel, gate metal or fixed charge, and the layer was put at the interface by hand. The potentials have no explicit long-range electrostatics. PET-MAD's energies favour large dipoles more than r²SCAN's do, so it probably exaggerates differences between layers. The slab's free faces can set its gap. The melt's height is fixed by an assumed volume for each oxide, which the added thickness mostly repeats.", "note": "This is one small glass. Its step scatters from glass to glass by 0.6 to 1.2 V, depending on the layer, so only the mean of many is a prediction. A state's shares are as our DFT code divides it among the atoms, and another division would give other shares.", "caution": "Some of these results are doubtful; see the notes after them.", "zero_of_the_shifts": "The blank only adds HfO₂ to HfO₂, which should shift nothing, yet its vacuum step lies 0.26 ± 0.05 V from that of the stack with no layer, for an unknown cause. So the zero of these shifts is unsure by about that much, and those from the blank were mostly more negative than the measured ones.", "threshold_shift_of_all_cells_V": {"mean": -1.34, "standard_error": 0.082, "cells": 127, "mean_from_the_stack_with_no_layer": -1.087}, "r2SCAN": {"vacuum_step_hafnia_less_silica_eV": 1.728, "slab_gap_eV": 2.165, "highest_filled_state_shares": {"O": 0.95, "Si": 0.0, "Hf": 0.02, "Na": 0.01, "Dy": 0.02}, "lowest_empty_state_shares": {"O": 0.7, "Si": 0.24, "Hf": 0.0, "Na": 0.05, "Dy": 0.0}, "threshold_shift_V": -3.018, "largest_force_left_eV_per_angstrom": 0.056, "dopants": {"Dy": {"effective_coordination_number": 4.29, "oxygen_bond_angstrom": 2.2, "share_of_its_oxygens_on_Si": 0.1, "share_of_its_oxygens_on_Hf": 0.9}, "Na": {"effective_coordination_number": 4.24, "oxygen_bond_angstrom": 2.317, "share_of_its_oxygens_on_Si": 0.36, "share_of_its_oxygens_on_Hf": 0.64}}, "Si_O_Si_bridges": 47, "oxygens_on_one_Si": 2, "O_O_bonds": 0}, "structure_from_the_learned_potentials": {"cell_angstrom": [10.5, 10.5, 28.0], "elements": "O O O Si O Si Si Si Si O O O Si O O Si O O Si O Si O O Si O Si O Si O Si O O O O O Si O O Si O Si O O O O O O Si O O O O O O O Si O Si Si Si Si O Si O O O O O Si O O O O Hf O Hf Hf O O O O O O O O O Hf Hf O O O Hf O Hf O O O O Hf O Hf O O O Hf O Hf Hf O O O O Hf Hf Hf O Hf Hf O Hf O O O Hf Hf Hf O O O Hf O Hf O O O O O O O O Hf O O O O O Na Na Na O O O Na Na O Na Dy Dy", "tags": "10100111100101111100001100001000111111010101001000010001111010110101010022122122122221112121112222212211211121221221111211112212122111212111122211111111111111", "positions_angstrom": [[2.987, 5.57, 9.968], [8.64, 5.703, 7.395], [2.214, 9.823, 8.991], [5.654, 4.928, 6.585], [6.681, 10.021, 8.695], [5.989, 0.954, 8.95], [0.397, 4.569, 12.801], [2.448, 6.509, 11.269], [1.741, 4.877, 9.092], [6.353, 4.644, 8.032], [8.553, 8.902, 7.277], [0.764, 2.977, 12.333], [1.719, 0.686, 8.376], [7.866, 0.563, 11.863], [7.209, 6.042, 11.42], [9.119, 9.996, 11.515], [4.609, 0.793, 9.787], [10.254, 10.314, 12.544], [2.967, 1.622, 5.807], [2.766, 3.223, 5.496], [8.082, 9.222, 8.774], [2.188, 3.916, 7.865], [7.58, 7.812, 9.527], [1.485, 2.528, 10.937], [8.873, 7.211, 5.248], [7.969, 4.474, 8.242], [9.904, 9.843, 5.236], [2.728, 4.519, 6.45], [9.545, 5.043, 12.02], [0.227, 0.651, 5.777], [0.451, 7.987, 6.618], [4.494, 1.259, 5.314], [7.515, 3.341, 11.972], [9.131, 9.918, 9.832], [8.373, 4.458, 9.762], [2.692, 8.355, 9.222], [1.208, 1.485, 9.712], [6.023, 8.355, 11.683], [8.563, 2.838, 5.854], [3.956, 9.996, 11.938], [8.208, 5.837, 5.824], [6.914, 1.927, 9.862], [2.876, 1.287, 7.401], [5.504, 1.67, 12.125], [8.455, 3.114, 7.468], [5.592, 3.574, 5.72], [1.55, 5.636, 12.219], [9.53, 8.482, 6.064], [0.432, 0.506, 7.393], [6.58, 5.996, 5.777], [1.726, 0.815, 5.115], [1.755, 7.725, 10.406], [4.114, 5.325, 6.711], [0.811, 6.047, 8.404], [7.326, 1.817, 5.439], [7.386, 7.634, 11.149], [6.557, 8.328, 15.218], [4.21, 1.014, 11.35], [4.45, 8.526, 11.443], [1.43, 6.865, 7.152], [7.014, 1.878, 11.487], [1.761, 5.754, 6.001], [8.157, 4.705, 11.351], [1.072, 3.91, 10.143], [8.563, 4.352, 5.168], [3.681, 7.227, 12.06], [5.712, 1.647, 7.552], [4.221, 8.34, 9.812], [5.797, 2.002, 5.982], [6.017, 5.229, 14.463], [2.737, 7.598, 7.782], [9.898, 2.016, 5.473], [8.225, 3.002, 21.072], [9.699, 10.002, 22.456], [1.668, 6.503, 17.183], [9.7, 3.002, 22.456], [1.861, 8.251, 21.353], [6.633, 10.062, 17.191], [0.494, 4.75, 22.824], [2.974, 6.501, 21.069], [1.247, 1.123, 19.004], [5.695, 6.503, 20.875], [8.553, 1.253, 22.885], [3.302, 4.752, 22.883], [8.223, 6.505, 21.073], [4.388, 8.258, 18.919], [5.622, 2.98, 18.814], [3.049, 8.192, 17.302], [0.494, 8.252, 22.827], [9.871, 4.886, 18.312], [5.694, 10.002, 20.875], [5.344, 10.1, 18.746], [6.893, 1.266, 19.206], [0.367, 6.474, 18.781], [0.448, 3.001, 20.868], [5.742, 1.251, 22.832], [2.976, 3.002, 21.068], [8.554, 8.254, 22.885], [4.448, 3.0, 22.459], [1.269, 1.188, 15.505], [7.112, 1.253, 21.36], [3.301, 1.252, 22.882], [9.316, 2.44, 17.764], [3.918, 10.012, 17.243], [7.113, 4.753, 21.359], [3.733, 7.957, 15.405], [5.765, 6.559, 18.798], [0.304, 9.767, 18.639], [0.445, 10.0, 20.87], [6.853, 4.777, 19.274], [0.446, 6.502, 20.87], [8.555, 4.754, 22.884], [7.978, 8.462, 16.927], [7.11, 8.253, 21.362], [1.864, 4.75, 21.353], [4.353, 4.509, 18.779], [2.644, 1.107, 16.916], [2.941, 4.868, 17.452], [1.9, 3.096, 17.321], [4.445, 10.001, 22.46], [9.285, 8.473, 15.428], [4.366, 6.457, 17.283], [1.697, 4.797, 19.286], [5.427, 6.77, 15.503], [1.862, 1.252, 21.352], [9.699, 6.502, 22.456], [6.913, 8.254, 19.212], [5.743, 4.751, 22.829], [0.34, 4.715, 14.34], [4.446, 6.5, 22.459], [5.698, 3.001, 20.874], [7.876, 1.275, 17.122], [8.234, 0.949, 15.195], [6.931, 6.628, 17.083], [3.301, 8.252, 22.881], [4.299, 1.476, 18.657], [0.494, 1.253, 22.824], [9.604, 7.918, 18.268], [1.615, 8.241, 19.245], [9.233, 10.266, 17.478], [0.389, 3.13, 18.685], [2.973, 10.002, 21.069], [8.222, 10.003, 21.072], [5.742, 8.252, 22.834], [3.972, 1.619, 15.515], [8.534, 8.469, 11.902], [5.186, 6.268, 9.296], [7.619, 9.513, 13.846], [4.953, 9.998, 15.3], [2.978, 2.055, 11.461], [6.48, 2.887, 16.93], [3.643, 4.448, 15.664], [8.054, 4.605, 17.24], [0.267, 6.716, 15.307], [1.438, 9.596, 17.012], [1.853, 3.172, 14.858], [10.187, 10.448, 15.025], [5.299, 3.283, 15.099]]}, "structure_after_r2SCAN": {"cell_angstrom": [10.5, 10.5, 28.0], "elements": "O O O Si O Si Si Si Si O O O Si O O Si O O Si O Si O O Si O Si O Si O Si O O O O O Si O O Si O Si O O O O O O Si O O O O O O O Si O Si Si Si Si O Si O O O O O Si O O O O Hf O Hf Hf O O O O O O O O O Hf Hf O O O Hf O Hf O O O O Hf O Hf O O O Hf O Hf Hf O O O O Hf Hf Hf O Hf Hf O Hf O O O Hf Hf Hf O O O Hf O Hf O O O O O O O O Hf O O O O O Na Na Na O O O Na Na O Na Dy Dy", "tags": "10100111100101111100001100001000111111010101001000010001111010110101010022122122122221112121112222212211211121221221111211112212122111212111122211111111111111", "positions_angstrom": [[2.969, 5.525, 9.975], [8.64, 5.703, 7.395], [2.232, 9.811, 8.949], [5.654, 4.928, 6.585], [6.681, 10.021, 8.695], [5.99, 0.948, 8.95], [0.408, 4.533, 12.815], [2.455, 6.495, 11.267], [1.721, 4.863, 9.095], [6.353, 4.644, 8.032], [8.553, 8.902, 7.277], [0.784, 2.961, 12.315], [1.719, 0.686, 8.376], [7.968, 0.535, 11.764], [7.248, 6.052, 11.366], [9.239, 9.993, 11.394], [4.617, 0.797, 9.788], [10.477, 10.31, 12.278], [2.967, 1.622, 5.807], [2.766, 3.223, 5.496], [8.082, 9.222, 8.774], [2.188, 3.916, 7.865], [7.628, 7.815, 9.508], [1.504, 2.503, 10.939], [8.873, 7.211, 5.248], [7.969, 4.474, 8.242], [9.904, 9.843, 5.236], [2.728, 4.519, 6.45], [9.571, 5.027, 12.024], [0.227, 0.651, 5.777], [0.451, 7.987, 6.618], [4.494, 1.259, 5.314], [7.578, 3.289, 11.934], [9.192, 9.938, 9.721], [8.37, 4.453, 9.763], [2.739, 8.353, 9.217], [1.229, 1.471, 9.706], [6.08, 8.364, 11.628], [8.563, 2.838, 5.854], [3.985, 9.965, 11.918], [8.208, 5.837, 5.824], [6.931, 1.933, 9.821], [2.876, 1.287, 7.401], [5.576, 1.634, 12.092], [8.455, 3.114, 7.468], [5.592, 3.574, 5.72], [1.541, 5.634, 12.212], [9.53, 8.482, 6.064], [0.432, 0.506, 7.393], [6.58, 5.996, 5.777], [1.726, 0.815, 5.115], [1.8, 7.723, 10.4], [4.114, 5.325, 6.711], [0.811, 6.047, 8.404], [7.326, 1.817, 5.439], [7.455, 7.648, 11.131], [6.801, 8.039, 14.748], [4.24, 0.991, 11.366], [4.502, 8.505, 11.414], [1.43, 6.865, 7.152], [7.09, 1.835, 11.439], [1.761, 5.754, 6.001], [8.174, 4.696, 11.378], [1.056, 3.869, 10.118], [8.563, 4.352, 5.168], [3.762, 7.16, 11.98], [5.712, 1.647, 7.552], [4.266, 8.333, 9.784], [5.797, 2.002, 5.982], [6.247, 5.009, 13.875], [2.737, 7.598, 7.782], [9.898, 2.016, 5.473], [8.605, 2.73, 20.613], [10.079, 9.73, 21.998], [2.007, 6.228, 16.753], [10.081, 2.73, 21.998], [2.242, 7.979, 20.895], [6.959, 9.814, 16.708], [0.875, 4.478, 22.365], [3.355, 6.229, 20.61], [1.612, 0.839, 18.521], [6.076, 6.231, 20.416], [8.934, 0.981, 22.426], [3.683, 4.48, 22.424], [8.603, 6.233, 20.614], [4.766, 8.003, 18.484], [5.988, 2.745, 18.373], [3.374, 7.927, 16.913], [0.874, 7.98, 22.368], [10.199, 4.591, 17.98], [6.075, 9.73, 20.417], [5.69, 9.852, 18.296], [7.26, 1.008, 18.738], [0.702, 6.189, 18.348], [0.828, 2.729, 20.41], [6.123, 0.979, 22.373], [3.357, 2.73, 20.61], [8.934, 7.982, 22.427], [4.829, 2.728, 22.0], [1.714, 0.956, 14.99], [7.492, 0.981, 20.902], [3.682, 0.98, 22.423], [9.721, 2.17, 17.291], [4.217, 9.745, 16.835], [7.494, 4.481, 20.9], [3.993, 7.684, 14.967], [6.121, 6.27, 18.339], [0.651, 9.498, 18.199], [0.826, 9.728, 20.411], [7.226, 4.506, 18.806], [0.826, 6.23, 20.411], [8.935, 4.482, 22.425], [8.272, 8.174, 16.546], [7.49, 7.981, 20.903], [2.244, 4.478, 20.895], [4.726, 4.267, 18.332], [3.004, 0.86, 16.465], [3.291, 4.621, 17.03], [2.27, 2.831, 16.881], [4.826, 9.729, 22.001], [9.528, 8.282, 15.01], [4.676, 6.213, 16.859], [2.076, 4.533, 18.821], [5.693, 6.494, 15.04], [2.243, 0.98, 20.894], [10.079, 6.23, 21.998], [7.305, 7.975, 18.71], [6.123, 4.479, 22.37], [0.401, 4.614, 14.354], [4.826, 6.228, 22.0], [6.078, 2.729, 20.416], [8.219, 1.055, 16.728], [8.628, 0.833, 14.808], [7.244, 6.326, 16.595], [3.681, 7.98, 22.422], [4.672, 1.234, 18.192], [0.874, 0.981, 22.366], [9.967, 7.63, 17.772], [1.978, 7.981, 18.768], [9.557, 10.017, 17.073], [0.764, 2.858, 18.259], [3.354, 9.73, 20.61], [8.603, 9.731, 20.614], [6.122, 7.98, 22.375], [4.381, 1.343, 15.09], [8.639, 8.484, 11.813], [5.267, 5.855, 9.904], [7.853, 9.532, 13.754], [5.205, 9.696, 14.886], [3.019, 2.053, 11.438], [6.833, 2.672, 16.477], [3.986, 4.189, 15.227], [8.468, 4.346, 16.743], [0.634, 6.73, 15.038], [1.713, 9.331, 16.519], [2.062, 3.04, 14.563], [10.536, 10.242, 14.778], [5.64, 3.03, 14.659]]}, "notes_on_the_results": {"known_limit": "Where our DFT code holds a lanthanide's 4f shell in the core, it uses pslibrary's PAW files with an added f projector. That projector was set by agreement with VASP, so a repeat in VASP isn't wholly independent. "}, "run_times": ["melt and quench of 2 cells with the learned potential PET-MAD, 64 runs (158 atoms): 2,603 to 5,170 s each on 4 vCPUs (AMD EPYC, Intel Xeon).", "r²SCAN relaxation in our DFT code, 127 runs (158 atoms): 119 to 779 s each on 16 vCPUs (AMD EPYC, Intel Xeon).", "HSE06 single point in our DFT code, 4 runs (158 atoms): 431 to 1,361 s each on 16 vCPUs (AMD EPYC, Intel Xeon)."]}